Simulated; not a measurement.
{"formula": "C4H5CdN2O4P", "space_group": "P2_1/c", "property": "surface energy and band edges", "of": {"face": "(1 0 0)", "termination": "H (out of CHN), with CN (out of CHN) at 0.96 Å and C2H2 at 2.13 Å beneath it as cut"}, "method": {"name": "r²SCAN+rVV10 on a slab, with HSE06 for the band edges that are marked so", "program": "dft", "known_error": "In our tests on ten faces, ionisation energies were on average 0.4 eV off in HSE06 and 0.8 in r²SCAN, and up to 1.1 and 1.7 too low (MgO), and seven faces' affinities 0.3 and 0.4 eV off on average, and up to 0.9 and 1.2; the surface energy is untested."}, "notes": ["Layers, chains or molecules can stay where the learned potential left them, with forces under the limit, so the outer atoms' moves are unsure.", "The cut isn't flat, but goes round some atoms.", "The cut breaks no bond between nearest neighbours.", "The slab is bare and stoichiometric. A learned potential (PET-OMat) chose its cut and starting positions, from which r²SCAN+rVV10 relaxed it, with its middle held. A reconstruction may have been missed.", "The remaining notes are on the crystal's structure and ground state.", "The gap in r²SCAN+rVV10 is typically 20 to 30% too narrow, by our tests."], "structure": {"cell": {"a": 12.379, "b": 5.455, "c": 10.721, "beta": 93.21}, "sites": [["Cd", "4e", 0.1088, 0.0939, 0.2197], ["C", "4e", 0.2689, 0.7308, 0.3799], ["C", "4e", 0.3669, 0.0276, 0.2842], ["C", "4e", 0.3656, 0.6388, 0.4352], ["C", "4e", 0.4611, 0.5608, 0.8439], ["P", "4e", 0.137, 0.6052, 0.4158], ["O", "4e", 0.0564, 0.7427, 0.3276], ["O", "4e", 0.1266, 0.6605, 0.5534], ["O", "4e", 0.1408, 0.1686, 0.8906], ["O", "4e", 0.2037, 0.118, 0.6065], ["N", "4e", 0.2718, 0.577, 0.8028], ["N", "4e", 0.4611, 0.7423, 0.418], ["H", "4e", 0.1724, 0.5481, 0.1026], ["H", "4e", 0.1849, 0.1837, 0.5219], ["H", "4e", 0.3666, 0.0223, 0.9948], ["H", "4e", 0.3656, 0.1831, 0.2213], ["H", "4e", 0.4615, 0.5278, 0.1679]], "relaxed_in": "r²SCAN+rVV10", "starting_structure": "a measured one from the Crystallography Open Database", "slab": {"atoms": 136, "thickness_A": 24.7, "surface_cell": {"a": 5.46, "b": 10.72, "gamma": 90.0}}}, "values": {"surface_energy_J_per_m2": 0.13, "cleavage_energy_meV_per_A2": 16.7, "ionisation_energy_eV": 5.99, "electron_affinity_eV": 3.16, "ionisation_energy_hse06_eV": 6.71, "electron_affinity_hse06_eV": 2.71, "gap_at_face_eV": 2.82, "tensile_surface_stress_averaged_over_directions_N_per_m": 0.2, "outer_atoms_move_out_from_slab_middle_A": {"H": 0.08}}, "ground_state": {"method": "r²SCAN+rVV10", "program": "dft", "energy_above_hull_meV_per_atom": 209, "magnetic_order": "none"}, "run_times": {"this_property": ["The learned potential PET-OMat, first guess at the structure, which DFT may not use (68 atoms): 43 s on 4 vCPUs (AMD EPYC).", "The learned potential PET-OMat, screening and relaxations of candidate slabs, 2 runs: 3.0 min (at most 128 atoms, 2 faces) and 7.1 min (at most 200 atoms, 4 faces) on 16 vCPUs (Intel Xeon).", "r²SCAN+rVV10 relaxation in a fixed cell, 2 runs (6 k-points, cell with vacuum): 48 s (136 atoms, 12 steps) and 53 s (68 atoms, 14 steps) on 16 vCPUs (AMD EPYC).", "r²SCAN+rVV10 single point, 4 runs: from 9 s (68 atoms, 6 k-points, cell with vacuum) to 30 s (136 atoms, 8 k-points, cell with vacuum) on 16 vCPUs (AMD EPYC), summing to 68 s.", "r²SCAN+rVV10 single point with band energies, 3 runs: from 10 s (68 atoms, 12 k-points, bands at 1 k-point) to 42 s (136 atoms, 8 k-points, bands at 18 k-points, cell with vacuum) on 16 vCPUs, summing to 65 s.", "HSE06 single point with band energies (68 atoms, 18 k-points, bands at 1 k-point): 50 s on 32 vCPUs (Intel Xeon).", "HSE06 single point (68 atoms, 6 k-points, cell with vacuum): 51 s on 16 vCPUs (AMD EPYC).", "Together these used 4.4 vCPU-hours."]}}